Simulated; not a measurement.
{"formula": "BaSi6N8", "space_group": "Imm2", "property": "point defect", "of": {"defect": "C on N's site", "site": ["N", "4d", 0, 0.3176, 0.1386]}, "method": {"name": "HSE06 supercell at one k-point, with the atoms held where r²SCAN left them after a search in PBEsol, and corrected for its size", "program": "VASP 6.6.1, with our DFT code for the band gap and the permittivities, and pydefect 0.10.1 for the correction", "known_error": "Only two deep acceptors' levels were checked, which were 0.06 and 0.13 eV deeper than measured."}, "notes": ["Only the nearest neighbours are listed, so longer bonds may be left out.", "The remaining notes are on the crystal's structure and ground state.", "The gap in r²SCAN is typically 20 to 30% too narrow, by our tests."], "caution": "Some of these results are doubtful; see the notes after them.", "values": {"host_band_gap_eV": 4.52, "stable_charges": [1, 0, -1], "transition_levels": [{"charges": "+1/0", "above_valence_band_eV": 0.17, "below_conduction_band_eV": 4.35}, {"charges": "0/-1", "above_valence_band_eV": 1.57, "below_conduction_band_eV": 2.94}]}, "structure": {"cell": {"a": 7.938, "b": 9.356, "c": 4.841}, "sites": [["Ba", "2a", 0, 0, 0], ["Si", "4d", 0, 0.3715, 0.4835], ["Si", "8e", 0.2011, 0.3392, 0.9884], ["N", "4c", 0.2154, 0, 0.5445], ["N", "4d", 0, 0.3176, 0.1386], ["N", "8e", 0.1794, 0.2982, 0.6371]], "relaxed_in": "r²SCAN", "starting_structure": "a calculated one from the Materials Project"}, "ground_state": {"method": "r²SCAN", "program": "our DFT code", "energy_above_hull_meV_per_atom": 0, "magnetic_order": "none"}, "notes_on_the_results": {"notes": ["Charges from +1 to −1 were calculated, in a supercell of 90 atoms whose images lie 9.7 Å apart. There, at one mean-value k-point, away from Γ, VASP relaxed eight defect structures with PBEsol, and then, with r²SCAN, the best at each charge that the defect held. A relaxation stops, often at its first step in the second functional, once it is predicted to gain under 4 meV more in the first or 8 meV in the second, and that gain is counted. One that runs out of steps may have up to 50 meV left. The size correction (after Kumagai and Oba) uses a static permittivity of 10.2 to 11.1 by axis. Of three sites it is on the one that is lowest at a charge of −1, by 0.04 and 0.93 eV in PBEsol. Its other charges were started only there, and on another site its levels may differ.", "VASP then ran HSE06 on three of the defect's structures and on the perfect cell, with the atoms held. Those are the states that were stable in r²SCAN or might become so, and the hybrid hasn't tested any other charge. The valence-band top is the perfect cell's highest level, moved by r²SCAN's step from its k-point to the true top, and the gap of 4.5 eV is HSE06's by our DFT code.", "As the Fermi level rises through the gap, the defect's charge goes from +1 to 0, then −1. (+1/0) lies 0.17 eV above the valence-band top and 4.35 eV below the conduction-band bottom. (0/−1) lies 1.57 eV above the valence-band top and 2.94 eV below the conduction-band bottom.", "Counting from the valence-band top, the study from r²SCAN's energies, in the same gap, has (+1/0) at 0.46 eV; (0/−1) at 1.74 eV.", "At a charge of −1, it has 3 Si at 1.78 Å, where N had 3 Si at 1.76 Å. At a charge of 0, with one unpaired electron and 58% of the atoms' spin on one C, it has 3 Si at 1.81 Å, where N had 3 Si at 1.76 Å. At a charge of +1, it has 3 Si at 1.78 to 1.82 Å, where N had 3 Si at 1.76 Å.", "HSE06 often makes so wide a gap too narrow, by a few tenths of an eV or, in the widest, by over 2 eV, so levels may lie further from one edge or both than is given, and one just inside the true gap may be missed."]}, "run_times": {"this_property": ["Our DFT code, r²SCAN single point (15 atoms, 45 k-points): 5 s on 4 vCPUs (AMD EPYC).", "Our DFT code, HSE06 single point with band energies (15 atoms, 32 k-points, bands at 2 k-points): 37 s on 16 vCPUs (AMD EPYC).", "Our DFT code, r²SCAN single point with band energies (15 atoms, 135 k-points, bands at 4 k-points): 9 s on 4 vCPUs (AMD EPYC).", "Our DFT code, r²SCAN DFPT Γ-point phonons, permittivity and Born charges with their ground state (15 atoms, 45 k-points, further k-points of its own for the field's response): 22 s on 16 vCPUs (AMD EPYC).", "pydefect, finite-size charge corrections, 10 runs: 2 to 4 s each on 4 vCPUs, summing to 31 s.", "Its runs, timed or not, include those on the perfect crystal, and the semilocal search for the defect's structures."]}}